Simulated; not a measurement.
{"formula": "MgMn3Se4", "space_group": "Pmn2_1", "property": "lattice thermal conductivity", "of": {"temperature_K": 600}, "method": {"name": "the phonons' Boltzmann equation with three-phonon, four-phonon and isotope scattering but none by spins, and wave-like tunnelling between branches, on forces from r²SCAN+rVV10", "program": "The DFT code, phono3py 4.13 and FourPhonon 1.3, with our own scripts for the force constants", "known_error": "In our tests near 300 K, some in PBEsol, crystals that were too anharmonic for this method or had imaginary modes came out at 0.3 to 4 times the measured value."}, "notes": ["The crystal is taken as perfectly ordered, and any mixing of its elements on one kind of site, as in a solid solution, would usually lower the conductivity, and greatly if their masses differ widely.", "An element's sites are numbered in the order in which the structure lists them.", "Wavevectors q are in the reciprocal axes of the conventional cell.", "The remaining notes are on the crystal's structure and ground state.", "Without a U, the gap in r²SCAN+rVV10 of a compound with moments on an open d shell can be several times too narrow.", "r²SCAN+rVV10 can choose the wrong magnetic order, or give one to a crystal that really has none."], "caution": "Some of these results are doubtful; see the notes after them.", "structure": {"cell": {"a": 8.296, "b": 7.153, "c": 6.76}, "sites": [["Mg", "2a", 0, 0.1656, 0], ["Mn", "2a", 0, 0.8319, 0.4991], ["Mn", "4b", 0.2499, 0.3341, 0.4991], ["Se", "2a", 0, 0.1649, 0.3803], ["Se", "2a", 0, 0.8279, 0.8741], ["Se", "4b", 0.2476, 0.6658, 0.374]], "relaxed_in": "r²SCAN+rVV10", "starting_structure": "a calculated one from the Alexandria database"}, "values": {"conductivity_W_per_m_K": null}, "ground_state": {"method": "r²SCAN+rVV10", "program": "dft", "energy_above_hull_meV_per_atom": 32, "magnetic_order": "antiferromagnetic"}, "notes_on_the_results": {"notes": ["The conductivity isn't settled, since in displacements as large as thermal motion's at 600 K the cubic forces are 33.2% of the harmonic ones, and we trust force constants of the lattice at rest only up to 30%. Its phonons' widths are on average 4.2% of their frequencies. The fitted force constants give no imaginary phonon.", "The solution itself came to 3.08 W/(m K), as a mean over directions. That and the figures below may be far off, and count as no values. In our tests, crystals that were too anharmonic mostly came out at 0.4 to 0.9 times their measured conductivities, but CuI at 4 times. The force constants were fitted to the forces in 46 randomly displaced supercells, with Born charges found by perturbation theory with PBEsol+U, on the crystal as relaxed in that, with a U of 3.9 eV on Mn.", "By direction, the solution came to 2.94 W/(m K) along a, 3.02 along b and 3.28 along c.", "The forces are those of the antiferromagnetic state that was calculated, at 0 K. Its spins then have less symmetry than the crystal, so the fit averages the force constants over their domains, and misses the harmonic forces by 2.2%. Heat that the spins carry is left out, and so is their scattering of phonons. That scattering would lower the lattice's part, above all where the spins are disordered. In our test at 300 K, MnF₂, MnO and MnTe, and NiO and Fe₂O₃ with a U, came out at 0.7 to 1.4 times their measured conductivities, but Cr₂O₃ at 3.4 times.", "The heat capacity is 1.63 MJ/(m³ K). In displacements as large as classical thermal motion's, the cubic forces are 33% of the harmonic ones. The strongest bonds set that figure, which says little of a loosely held atom. Over all the modes, most of which carry little heat, the phonons' widths are on average 4.2% of their frequencies, and would be 2.0% without four-phonon scattering. Four-phonon collisions make 41% of the scattering of those that carry the heat.", "Half of the heat is carried by phonons below 35 cm⁻¹, and nine tenths below 83, in a spectrum that reaches 304 and whose widest gap runs from 170 to 200. Half is carried by free paths of over 46 nm, in modes that hold 0.94% of the heat capacity. Half is carried by phonons that are faster than 1.8 km/s, and half by those that live longer than 22 ps. These medians follow whichever modes still carry the heat, so more scattering can raise them.", "By frequency, in steps of 20 cm⁻¹ from zero, the shares of the heat are 15, 46, 20, 8, 4 and 3%, with 4% above 120. By branch, counted from the lowest at each wavevector, the first 6 carry 21, 24, 26, 3, 2 and 2%, and the other 42 together 21%.", "These are the 8 modes with the largest shares of the heat on this mesh of 441 wavevectors, each with its number of equivalent wavevectors, its frequency, speed and lifetime, and their joint share: branch 3 at q = (0, 0, 1/9), ×2, 25 cm⁻¹, 4.5 km/s, 87 ps, 4.8%; branch 3 at q = (0, 1/7, 0), ×2, 27 cm⁻¹, 4.0 km/s, 65 ps, 3.6%; branch 3 at q = (1/7, 0, 1/9), ×4, 33 cm⁻¹, 4.0 km/s, 41 ps, 3.3%; branch 3 at q = (1/7, 1/7, 1/9), ×8, 42 cm⁻¹, 3.9 km/s, 22 ps, 3.2%; branch 3 at q = (1/7, 1/7, 0), ×4, 35 cm⁻¹, 3.9 km/s, 37 ps, 3.1%; branch 3 at q = (0, 1/7, 1/9), ×4, 35 cm⁻¹, 4.0 km/s, 32 ps, 2.8%; branch 3 at q = (1/7, 0, 0), ×2, 23 cm⁻¹, 3.9 km/s, 49 ps, 2.2%; branch 2 at q = (1/7, 0, 1/9), ×4, 15 cm⁻¹, 2.3 km/s, 63 ps, 1.7%. The modes nearest Γ also stand for the longer waves that the mesh misses, so their shares, and those of the lowest frequencies, depend on the mesh. The four-phonon rates are sampled at random, so the lifetime and share of a mode that is scattered mostly that way can be far off.", "It would be 83% higher without four-phonon scattering, 1% higher with one isotope of each element, and the same by relaxation times, which treat every collision as resisting the flow. The rise without four-phonon scattering is more than those collisions' share suggests, partly since it rests on modes with little other scattering, which are sampled coarsely. Tunnelling between modes gives 8% of it, or 0.25 W/(m K), which is left out of the shares of the heat above. Our own correction for the longest sound waves, which phono3py's mesh samples poorly, gives 13% of the conductivity. In grains of 100 nm, whose walls scatter every phonon, it is 2.05 W/(m K), or 67% as much. That includes 0.25 W/(m K) of tunnelling, which was calculated again with the walls' scattering added to the modes' widths. Of the heat in those grains, tunnelling aside, half is carried below 42 cm⁻¹ and nine tenths below 101, and the lowest three branches carry 58%. With tunnelling, the conductivity within such a grain is 2.03 W/(m K) along a, 1.98 along b and 2.15 along c. Tunnelling isn't calculated again for the mean values without four-phonon scattering and with one isotope of each element, but is held at 0.25 W/(m K).", "By the fitted force constants, the lowest optical mode at Γ is 45 cm⁻¹, moving the atoms mostly along a, with 57% of its kinetic energy on Se (28% on Se1 and 25% on Se2) and 42% on Mn (40% on Mn2); and the lowest mode of the waves that double the cell, at q = (0, 1/2, 0), is 35 cm⁻¹, moving the atoms mostly along a, with 61% of its kinetic energy on Se (24% on Se3 and 22% on Se1) and 35% on Mn (28% on Mn2). Under 40 cm⁻¹ the fit can be off by tens of cm⁻¹, and can hide a weak instability. A mode can be low because its atoms are heavy, so these shares needn't show which atom is held most loosely.", "At 600 K its phonons are strongly damped. Heat then also shifts their frequencies, which is left out, and can change the value by a third or more.", "A separate calculation of its harmonic spectrum, by frozen waves, found no imaginary mode at its own wavevectors.", "The remaining notes are on the crystal's structure and ground state.", "A non-collinear magnetic order, of which none was calculated, is likely to be lower.", "In its magnetic order, a distortion strains the crystal by up to 0.4%, which is averaged out in the structure that is given."]}, "run_times": {"this_property": ["Drawing of randomly displaced supercells: 2 s on 4 vCPUs (Intel Xeon).", "r²SCAN+rVV10 single point, 50 runs (spin-polarised): from 46 s (128 atoms, 2 k-points) to 4.8 min (160 atoms, 4 k-points) on 16 vCPUs, summing to 87 min.", "PBEsol+U single point, 2 runs (32 atoms, spin-polarised): 13 s (18 k-points) and 42 s (48 k-points) on 16 vCPUs (AMD EPYC).", "PBEsol+U relaxation (32 atoms, 18 k-points, spin-polarised, 5 steps): 27 s on 16 vCPUs (AMD EPYC).", "PBEsol+U single point with band energies, 2 runs (32 atoms, 48 k-points, spin-polarised): 52 s (bands at 5 k-points) and 2.2 min (bands at 58 k-points) on 16 vCPUs (AMD EPYC).", "PBEsol+U DFPT permittivity and Born charges with their ground state (32 atoms, 24 k-points, further k-points of its own for the field's response, spin-polarised): 10 min on 16 vCPUs (AMD EPYC).", "phono3py and FourPhonon, phonon Boltzmann transport with three-phonon scattering and randomly sampled four-phonon processes, after a fit of force constants to given forces (16 atoms, 441 three-phonon q-points): 3.3 min on 16 vCPUs (Intel Xeon).", "Together these used 28 vCPU-hours."]}}